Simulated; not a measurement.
{"formula": "Rb2TeOF4", "space_group": "Cmcm", "property": "orbital make-up of the electronic states", "method": {"name": "r²SCAN, with Löwdin's projections of the states", "program": "our DFT code", "known_error": "In our tests on 61 crystals, our DFT code and VASP agreed within 0.05 eV on a centre and 1 point on a share nine times in ten, but another choice of orbitals often changes a share by 10 to 60% of itself, and typically moves a centre by 0.1 eV, or by 0.3 for an early metal's d and 0.7 for a metal's p."}, "notes": ["Our DFT code projects the states on free atoms' orbitals, made orthogonal by Löwdin's method, and our own script averages over energy, so counts and shares are approximate.", "A shell's centre is the mean energy of the middle 80% of its filled states, over all its element's atoms, and its marks are the means around their 10% and 90% points. Its count includes its share of the bonds, so a formally empty shell has one too.", "What a shell has below the lowest energy that is counted, as in the 2s bands of N, O and F, is left out, so its count can be short.", "Energies are from the valence-band top, and states are counted down to −12 eV, or −17 for Rb 4p and Te 5s. A shell may have gaps between its marks, so its centre is a mean and needn't be a level. Weight in a distant band can pull a mark far out, and the centre too.", "The shares of the highest filled and the lowest empty state are means over any states that are degenerate with them. Those within 0.3 eV can differ, since a flatter band nearby can outweigh that state.", "The rest of the states lies in shells that aren't named, such as most elements' outer s, or in no orbital, as between the atoms. Most metals' empty p shells aren't projected on, so their neighbours' counts and shares take in part of that weight.", "These states are calculated without spin–orbit coupling, which would split Rb 4p and Te 5p.", "The remaining notes are on the crystal's structure and ground state.", "The gap of a halide in r²SCAN is typically 25 to 35% too narrow, by our tests."], "values": {"filled_shells": {"Rb 4p": {"electrons_per_atom": 6.0, "centre_eV": -8.17, "lower_mark_eV": -8.4, "upper_mark_eV": -7.9}, "Te 5s": {"electrons_per_atom": 1.4, "centre_eV": -7.08, "lower_mark_eV": -9.3, "upper_mark_eV": -0.1}, "Te 5p": {"electrons_per_atom": 1.7, "centre_eV": -3.6, "lower_mark_eV": -5.8, "upper_mark_eV": -0.1}, "O 2p": {"electrons_per_atom": 5.0, "centre_eV": -0.67, "lower_mark_eV": -3.4, "upper_mark_eV": 0.0}, "F 2p": {"electrons_per_atom": 5.7, "centre_eV": -2.89, "lower_mark_eV": -5.0, "upper_mark_eV": -1.5}}, "shares_within_0.3_eV_of_the_valence_band_top_percent": {"O 2p": 60, "F 2p": 24, "Te 5p": 7, "Te 5s": 6, "the rest": 3}, "shares_within_0.3_eV_of_the_conduction_band_bottom_percent": {"Te 5p": 56, "F 2p": 16, "O 2p": 7, "Te 5s": 1, "the rest": 20}, "shares_of_the_highest_filled_state_percent": {"O 2p": 41, "F 2p": 35, "Te 5s": 11, "Te 5p": 10, "the rest": 2}, "shares_of_the_lowest_empty_state_percent": {"Te 5p": 53, "F 2p": 14, "O 2p": 7, "Te 5s": 1, "the rest": 24}}, "structure": {"cell": {"a": 6.435, "b": 13.847, "c": 6.902}, "sites": [["Rb", "4c", 0, 0.0578, 0.25], ["Rb", "4c", 0, 0.7428, 0.25], ["Te", "4c", 0, 0.3932, 0.25], ["O", "4c", 0, 0.2636, 0.25], ["F", "16h", 0.2335, 0.3896, 0.042]], "relaxed_in": "r²SCAN", "starting_structure": "a calculated one, made by putting other elements into a structure from the Materials Project or the Crystallography Open Database and relaxing it with the learned potential PET-OMat"}, "ground_state": {"method": "r²SCAN", "program": "our DFT code", "energy_above_hull_meV_per_atom": 0, "magnetic_order": "none"}, "notes_on_the_results": {"notes": ["The highest energy at which Rb 4p holds most of the states is −7.78 eV, and the next band begins 2.60 eV above that."]}, "run_times": {"this_property": ["Our DFT code, r²SCAN single point with density of states (16 atoms, 100 k-points, 800-point k-mesh for the density of states): 46 s on 16 vCPUs (Intel Xeon)."]}}